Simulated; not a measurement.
{"formula": "RhRuTaO6", "space_group": "P4_2nm", "property": "altermagnetism and spin splitting", "method": {"name": "r²SCAN", "program": "dft", "known_error": "Its classing of a given order agreed with a second analysis for all 137 antiferromagnets in our tests, so it is as sure as the calculated order and structure."}, "notes": ["The values leave out spin–orbit coupling.", "The remaining notes are on the crystal's structure and ground state.", "The magnetic orders were compared without spin–orbit coupling, which is strong on Ru, and can change which is lowest.", "r²SCAN can choose the wrong magnetic order, or give one to a crystal that really has none."], "caution": "The crystal's structure or ground state is in some doubt; see the notes after the results.", "values": {"is_altermagnet": false, "largest_spin_moment_within_a_sphere_μB": 0.99, "best_other_order_less_best_altermagnet_meV_per_magnetic_atom": -15}, "structure": {"cell": {"a": 4.651, "c": 9.143}, "sites": [["Rh", "2a", 0, 0, 0], ["Ru", "2a", 0, 0, 0.3379], ["Ta", "2a", 0, 0, 0.6671], ["O", "4c", 0.1949, 0.1949, 0.1704], ["O", "4c", 0.1977, 0.1977, 0.5067], ["O", "4c", 0.202, 0.202, 0.83]], "relaxed_in": "r²SCAN", "starting_structure": "a calculated one from the Alexandria database"}, "ground_state": {"method": "r²SCAN", "program": "dft", "energy_above_hull_meV_per_atom": 25, "magnetic_order": "antiferromagnetic"}, "notes_on_the_results": {"notes": ["In the calculated order, spins are opposed in all of the Ru–Ru pairs at 4.65 Å and in half at 5.63 Å. The real crystal's pattern can be another.", "It isn't an altermagnet, since a translation takes one spin's atoms to the other's, which makes the two spins' bands the same at every k-point. Of the orders that were searched, the best altermagnet lies 15 meV per Ru higher. That compares the best order of each sort on the structure and k-points of the search's rougher runs, and so leaves out what each gains by relaxing.", "The remaining notes are on the crystal's structure and ground state.", "Without a U, the gap in r²SCAN of a compound with moments on an open d shell can be several times too narrow."]}}